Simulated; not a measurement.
{"formula": "MgCrVS4", "space_group": "Imma", "property": "band gap and magnetic moments under pressure", "method": {"name": "r²SCAN, from cells of slightly less and more volume with the shape and atoms relaxed, at 0 K", "program": "dft", "known_error": "In our tests of r²SCAN on nine mostly stiff crystals without moments, the gap's dE/d ln V was on average 1.0 eV from the measured one and its dE/dP 7 meV per GPa, though a soft crystal's error per GPa can be many times that, and those tests say nothing of a magnet's slopes."}, "notes": ["The remaining notes are on the crystal's structure and ground state.", "r²SCAN can choose the wrong magnetic order, or give one to a crystal that really has none."], "caution": "The crystal's structure or ground state is in some doubt; see the notes after the results.", "structure": {"cell": {"a": 7.116, "b": 7.211, "c": 10.395}, "sites": [["Mg", "4e", 0, 0.25, 0.6254], ["Cr", "4a", 0, 0, 0], ["V", "4c", 0.25, 0.25, 0.25], ["S", "8h", 0, 0.0186, 0.2335], ["S", "8i", 0.2272, 0.25, 0.0131]], "relaxed_in": "r²SCAN", "starting_structure": "a calculated one from the Alexandria database"}, "values": {"gap_slope_with_pressure_meV_per_GPa": null, "gap_slope_with_log_volume_eV": null, "least_direct_gap_slope_with_log_volume_eV": null, "log_moment_slope_with_log_volume": null, "hydrostatic_bulk_modulus_GPa": null}, "ground_state": {"method": "r²SCAN", "program": "dft", "energy_above_hull_meV_per_atom": 31, "band_gap_eV": 0.1, "magnetic_order": "ferromagnetic"}, "notes_on_the_results": {"notes": ["Under pressure the cell has a strain that costs next to nothing, so no slope is given.", "The remaining notes are on the crystal's structure and ground state.", "The crystal's relaxation began in space group Imm2 with 14 atoms in the primitive cell, and ended within 0.03 Å of the higher symmetry of space group Imma.", "A distortion to a lower symmetry strains the crystal by up to 0.5%, which is averaged out in the structure that is given.", "Calculated moments can open a gap as narrow as this crystal's in one that is really a metal, as r²SCAN's do in TaSe₂, though a real gap may also be wider."]}, "run_times": {"this_property": ["r²SCAN relaxation in a fixed cell, 5 runs (28 atoms, 81 k-points, spin-polarised): from 55 s (1 step) to 2.5 min (4 steps) on 16 vCPUs (AMD EPYC), summing to 9.9 min."]}}